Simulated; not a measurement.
{"formula": "Sr2InGeSe5", "space_group": "Cmc2_1", "property": "orbital make-up of the electronic states", "method": {"name": "r²SCAN+rVV10, with Löwdin's projections of the states", "program": "our DFT code", "known_error": "In our tests on 61 crystals, our DFT code and VASP agreed within 0.05 eV on a centre and 1 point on a share nine times in ten, but another choice of orbitals often changes a share by 10 to 60% of itself, and typically moves a centre by 0.1 eV, or by 0.3 for an early metal's d and 0.7 for a metal's p."}, "notes": ["Our DFT code projects the states on free atoms' orbitals, made orthogonal by Löwdin's method, and our own script averages over energy, so counts and shares are approximate.", "A shell's centre is the mean energy of the middle 80% of its filled states, over all its element's atoms, and its marks are the means around their 10% and 90% points. Its count includes its share of the bonds, so a formally empty shell has one too.", "Energies are from the Fermi level, and states are counted down to −17 eV. A shell may have gaps between its marks, so its centre is a mean and needn't be a level. Weight in a distant band can pull a mark far out, and the centre too.", "Densities of states are of both spins, and are converged to about 5%, except beside narrow peaks and in dips. Those at the Fermi level are averaged over about 0.1 eV, so beside a steep edge they take in its tail.", "The rest of the states lies in shells that aren't named, such as most elements' outer s, or in no orbital, as between the atoms. Most metals' empty p shells aren't projected on, so their neighbours' counts and shares take in part of that weight.", "The empty d shell of Sr is projected on for the shares, and not for the counts.", "The d shell of Sr is wide enough to take in part of the neighbours' states, so its weight at the Fermi level can be too high.", "These states are calculated without spin–orbit coupling, which would split In 5p and Se 4p."], "structure": {"cell": {"a": 4.311, "b": 18.136, "c": 12.173}, "sites": [["Sr", "4a", 0, 0.1175, 0], ["Sr", "4a", 0, 0.1217, 0.3676], ["In", "4a", 0, 0.214, 0.6555], ["Ge", "4a", 0, 0.4366, 0.2402], ["Se", "4a", 0, 0.0468, 0.6479], ["Se", "4a", 0, 0.2912, 0.0111], ["Se", "4a", 0, 0.3112, 0.3133], ["Se", "4a", 0, 0.3577, 0.681], ["Se", "4a", 0, 0.4986, 0.4125]], "relaxed_in": "r²SCAN+rVV10", "starting_structure": "a calculated one from the Alexandria database"}, "values": {"filled_shells": {"In 5s": {"electrons_per_atom": 1.1, "centre_eV": -6.66, "lower_mark_eV": -11.7, "upper_mark_eV": -3.2}, "In 5p": {"electrons_per_atom": 1.6, "centre_eV": null, "lower_mark_eV": null, "upper_mark_eV": -2.9}, "Ge 4s": {"electrons_per_atom": 1.5, "centre_eV": -9.33, "lower_mark_eV": -15.1, "upper_mark_eV": -1.8}, "Ge 4p": {"electrons_per_atom": 2.2, "centre_eV": null, "lower_mark_eV": null, "upper_mark_eV": -2.4}, "Se 4p": {"electrons_per_atom": 4.8, "centre_eV": -3.38, "lower_mark_eV": -5.9, "upper_mark_eV": -2.0}}, "states_at_the_fermi_level_per_eV_per_atom": 0.073, "mean_states_per_eV_per_atom_in_ranges_from_the_fermi_level": {"−1.5 to 0 eV": 0.062, "−0.3 to 0 eV": 0.058, "0 to 0.3 eV": 0.13, "0 to 1.5 eV": 0.21}, "shares_at_the_fermi_level_percent": {"Se 4p": 39, "In 5s": 21, "Ge 4s": 14, "Sr 4d": 8, "Ge 4p": 7, "In 5p": 2, "the rest": 9}, "states_at_the_fermi_level_per_eV_per_atom_of_its_element": {"Sr 4d": 0.026, "In 5s": 0.13, "In 5p": 0.016, "Ge 4s": 0.09, "Ge 4p": 0.048, "Se 4p": 0.052}}, "ground_state": {"method": "r²SCAN+rVV10", "program": "our DFT code", "energy_above_hull_meV_per_atom": 46, "magnetic_order": "none"}, "notes_on_the_results": {"notes": ["Part of In 5p lies far down, among the s bands, which pull its lower mark down to −14.1 eV, and can pull its centre too, which comes out at −6.64 eV, so neither is given as a value.", "Part of Ge 4p lies far down, among the s bands, which pull its lower mark down to −14.1 eV, and can pull its centre too, which comes out at −6.38 eV, so neither is given as a value.", "Within 1.5 eV of the Fermi level the density of states, per eV and atom and averaged over about 0.1 eV, is highest (0.41) at +0.55 eV. It stays above half of that from +0.28 to +0.97 eV. Within 1.5 eV of the Fermi level it is lowest (0.047) at −0.40 eV."]}, "run_times": {"this_property": ["Our DFT code, r²SCAN+rVV10 single point with density of states, 2 runs (18 atoms, 243 k-points, 1,536-point k-mesh for the density of states): 4.6 to 4.9 min each on 16 vCPUs (AMD EPYC).", "Of these, the runs added for the analysis of the shells (methods run: r²SCAN+rVV10) used 74 vCPU-minutes.", "Of these, the runs added for the analysis of the Fermi level (methods run: r²SCAN+rVV10) used 78 vCPU-minutes.", "A calculation may also rest on runs that weren't added for it."]}}